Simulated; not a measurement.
{"formula": "Ca2N", "space_group": "R-3m", "property": "the elastic constants, and the bulk, shear and Young's moduli, in a hybrid", "method": {"name": "small strains in a hybrid, starting from the crystal as relaxed in PBE0", "program": "dft", "run_in": "PBE0", "as_run": ["The DFT code strained the relaxed crystal in PBE0. Its stresses are corrected for a coarse k-mesh by runs of r²SCAN. r²SCAN has next to no gap there, so a second coarse mesh checks that correction. With unscreened exchange a metal's shear constants may be further off."], "by_quantity": ["bulk modulus: PBE0, Hill's mean"], "in_general": "The crystal is strained slightly along each independent direction, in the hybrid that relaxed it and its own magnetic order. Each cell's atoms are relaxed on a coarse k-mesh, and r²SCAN's change of stress on a fine one corrects for that, except in a magnetic or correlated insulator, or where a strain nearly closes r²SCAN's gap. The moduli are Hill's means at 0 K. The DFT code relaxes the crystal and each strained cell's atoms, and gives the stresses. Our own scripts combine them and fit the constants.", "caveats": ["Those differ slightly, which adds to the error of any difference between the runs, and can by itself fail a check."]}, "caution": "Some of these results are doubtful; see the notes after them.", "values": {"bulk_modulus_in_GPa": 36, "shear_modulus_in_GPa": 16, "Young's_modulus_in_GPa": 41}, "structure": {"cell": {"a": 3.598, "c": 19.362}, "sites": [["Ca", "6c", 0, 0, 0.2693], ["N", "3a", 0, 0, 0]], "relaxed_in": "PBE0", "starting_structure": "a measured one from the Crystallography Open Database"}, "notes_on_the_results": {"notes": ["The DFT code strained the relaxed crystal in PBE0. Its stresses are corrected for a coarse k-mesh by runs of r²SCAN. r²SCAN has next to no gap there, so a second coarse mesh checks that correction. With unscreened exchange a metal's shear constants may be further off.", "Elastic constants in GPa (atoms relaxed under strains of about 2%, x along a and y in the plane of a and b): C₁₁ = 108, C₁₂ = 30.4, C₁₃ = 4.7, C₃₃ = 57.3, C₄₄ = 3.1, C₁₄ = −1.3.", "A polycrystal, by Hill's mean: bulk modulus 36.4 GPa, shear modulus 15.6 GPa, Young's modulus 41.0 GPa, Poisson's ratio 0.31. The crystal is so anisotropic that the mean is only a rough guide, since Reuss's and Voigt's bounds put the shear modulus between 6.8 and 24.5 GPa.", "With 500 k-points on the coarse mesh in place of 432, the bulk and shear moduli are 36.4 and 15.8 GPa, and single strains' stiffnesses move by up to 3%.", "Held at PBE0's lattice and not its own, and with its atoms relaxed, r²SCAN gives a bulk modulus of 35.7 GPa and a shear modulus of 15.8 GPa."], "on_the_method": {"caveats": ["With 500 k-points on the coarse mesh in place of 432, the bulk and shear moduli are 36.4 and 15.8 GPa, and single strains' stiffnesses move by up to 3%."]}}, "run_times": {"this_calculation": ["r²SCAN relaxation in a fixed cell for the elastic constants, 5 runs (3 atoms, 21×21×21 k-mesh): from 28 s (3 steps) to 92 s (5 steps) on 16 vCPUs (AMD EPYC), summing to 5.7 min.", "PBE0 relaxation in a fixed cell for the elastic constants, 4 runs (3 atoms, 432 k-points): from 45 s (1 step) to 3.8 min (3 steps) on 16 vCPUs (AMD EPYC), summing to 9.1 min.", "r²SCAN single point for the elastic constants, 8 runs (3 atoms): from 5 s (432 k-points) to 6 s (500 k-points) on 4 vCPUs (AMD EPYC), summing to 41 s.", "r²SCAN single point for the elastic constants, 4 runs (3 atoms, 21×21×21 k-mesh): 14 to 25 s each on 16 vCPUs (AMD EPYC), summing to 84 s.", "PBE0 single point for the elastic constants, 4 runs (3 atoms, 500 k-points): 34 to 39 s each on 16 vCPUs (AMD EPYC), summing to 2.5 min.", "Together these used 5.0 vCPU-hours."]}}